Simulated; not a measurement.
{"formula": "Sr6Ca2Co5Fe3O24", "space_group": "P1", "property": "relaxed structure and formation energy", "method": {"name": "r²SCAN+U (U = 2.3 eV on Co and 2.5 eV on Fe)", "program": "dft", "known_error": "On oxides and halides with a U in our tests, it missed measured formation enthalpies by 0.03 eV per atom and volumes by 1% on average. Its competing phases and elements may have used any of our builds. Put on one zero, their energies agreed within 0.13 meV per atom in nine of ten, but about one magnetic run in fifty ended in another state."}, "notes": ["DFT took every step of the relaxation. No distortion of lower symmetry was looked for, except any that an order of spins or orbitals brings, so the crystal may be unstable against one.", "The hull is built from a list of measured and predicted phases of these elements, in the same method. Most of those were relaxed by a learned potential and then loosely by DFT, which in a few left the potential's cell as it was.", "The energies of the metals with a U, and of O₂, F₂ and Cl₂, each have a shift that is fitted to measured formation enthalpies.", "The states at the Fermi level are averaged over about 0.1 eV.", "A label such as Sr1 counts that element's sites, in the structure's order.", "The formation energy is relative to fcc Sr (ferromagnetic in r²SCAN, unlike the real metal; the moments lower that metal by about 8 meV per Sr atom), fcc Ca, Co's fitted energy, Fe's fitted energy and O₂'s fitted energy.", "r²SCAN+U can choose the wrong magnetic order, or give one to a crystal that really has none."], "caution": "Some of these results are doubtful; see the notes after them.", "values": {"formation_energy_eV_per_atom": -2.011, "energy_above_hull_meV_per_atom": 59, "band_gap_eV": 0.0, "states_at_fermi_level_per_eV_per_atom": 0.11, "unenhanced_sommerfeld_coefficient_mJ_per_K2_per_mol_of_atoms": 0.26, "density_g_per_cm3": 5.36, "volume_Å3_per_atom": 11.25, "magnetic_order": "ferromagnetic", "kind_of_order_is_decided_in_this_method": true, "net_moment_μB_per_formula_unit": 27.0, "dimensions_of_bonding": 3, "is_polar": true, "nearest_neighbours_Å": {"Co–O": 1.77, "Fe–O": 1.86, "Ca–O": 2.38, "Sr–O": 2.51}, "neighbours": {"Sr1, Sr2, Sr3 and Sr5": "12 O at 2.51 to 3.00 Å [SrO₁₂ cuboctahedron]", "Sr4": "12 O at 2.58 to 2.88 Å [SrO₁₂ cuboctahedron]", "Sr6": "12 O at 2.52 to 3.01 Å [SrO₁₂ cuboctahedron]", "Ca1 and Ca2": "12 O at 2.38 to 3.04 Å [CaO₁₂ cuboctahedron]", "Co1 and Co5": "6 O at 1.78 to 2.08 Å [CoO₆ octahedron, uneven bonds]", "Co2": "6 O (2 at 1.77 to 1.78 and 4 at 2.01 to 2.07 Å, the nearest two 179° apart) [CoO₆ octahedron, uneven bonds]", "Co3 and Co4": "6 O at 1.79 to 2.00 Å [CoO₆ octahedron, uneven bonds, angles 86 to 93°]", "Fe1 and Fe3": "6 O at 1.87 to 1.95 Å [FeO₆ octahedron]", "Fe2": "6 O at 1.86 to 2.06 Å [FeO₆ octahedron, uneven bonds]", "O1": "2 Co at 1.93 and 1.95 Å (168° apart) and 4 Sr at 2.51 to 2.89 Å", "O2": "1 Co at 1.80 Å, 1 Fe at 2.06 Å (Co–O–Fe 175°) and 4 Sr at 2.66 to 2.82 Å", "O3, O5, O10 and O22": "1 Fe at 1.87 to 1.88 Å, 1 Co at 1.96 to 2.00 Å (Fe–O–Co 166 to 171°), 3 Sr at 2.51 to 2.91 Å and 1 Ca at 2.63 to 2.91 Å", "O4 and O9": "2 Co at 1.81 to 2.03 Å (167 to 172° apart), 3 Sr at 2.58 to 2.97 Å and 1 Ca at 2.49 to 2.71 Å", "O6, O7, O16 and O21": "2 Co (1 at 1.77 to 1.79 and 1 at 2.04 to 2.08 Å) (169 to 175° apart), 3 Sr at 2.58 to 2.86 Å and 1 Ca at 2.71 to 2.88 Å", "O8, O15, O18 and O19": "1 Fe at 1.86 to 1.88 Å, 1 Co at 1.97 to 2.00 Å (Fe–O–Co 164 to 171°), 1 Ca at 2.42 to 2.59 Å and 3 Sr at 2.62 to 3.01 Å", "O11": "1 Co at 1.79 Å, 1 Fe at 2.01 Å (Co–O–Fe 173°), 2 Ca at 2.62 and 2.82 Å and 2 Sr at 2.70 and 2.81 Å", "O12": "2 Co at 1.92 Å (160° apart), 2 Ca at 2.38 and 3.04 Å and 2 Sr at 2.62 and 2.76 Å", "O13": "2 Fe at 1.90 and 1.92 Å (164° apart), 2 Ca at 2.44 and 2.95 Å and 2 Sr at 2.65 and 2.76 Å", "O14": "2 Co at 1.78 and 2.01 Å (173° apart), 2 Ca at 2.63 and 2.84 Å and 2 Sr at 2.67 and 2.80 Å", "O17 and O20": "2 Fe at 1.91 to 1.93 Å (169 to 171° apart), 3 Sr at 2.58 to 2.88 Å and 1 Ca at 2.73 to 2.88 Å", "O23": "2 Co at 1.80 and 2.07 Å (175° apart) and 4 Sr (1 at 2.65, 1 at 2.67 and 2 at 2.79 Å)", "O24": "2 Fe at 1.92 and 1.95 Å (170° apart) and 4 Sr at 2.54 to 2.87 Å"}, "shortest_distances_of_other_pairs_Å": {"Sr–Co": 3.24, "Sr–Fe": 3.26, "Ca–Fe": 3.29, "Ca–Co": 3.29, "Sr–Ca": 3.76, "Sr–Sr": 3.77, "Co–Co": 3.78, "Fe–Fe": 3.79, "Co–Fe": 3.79}, "lowest_mixture_of_other_formulas": [{"formula": "CaCo2O4", "space_group": "Pmmn", "share_of_atoms": 0.35, "formation_energy_eV_per_atom": -1.879, "structure_is_from": "the Materials Project"}, {"formula": "SrFeO3", "space_group": "Pm-3m", "share_of_atoms": 0.25, "formation_energy_eV_per_atom": -2.236, "structure_is_from": "the Materials Project"}, {"formula": "SrO2", "space_group": "C2/c", "share_of_atoms": 0.175, "formation_energy_eV_per_atom": -2.196, "structure_is_from": "OQMD"}, {"formula": "Sr4Fe3O10", "space_group": "I4/mmm", "share_of_atoms": 0.142, "formation_energy_eV_per_atom": -2.356, "structure_is_from": "Alexandria"}, {"formula": "SrCo3O6", "space_group": "C2", "share_of_atoms": 0.083, "formation_energy_eV_per_atom": -1.619, "structure_is_by_analogy": true}], "energy_above_that_mixture_meV_per_atom": 59}, "structure": {"cell": {"a": 7.647, "b": 7.648, "c": 7.691, "alpha": 89.98, "beta": 89.94, "gamma": 89.78}, "sites": [["Sr", "1a", 0, 0, 0], ["Sr", "1a", 0.0001, 0.5036, 0.5019], ["Sr", "1a", 0.0072, 0.9963, 0.5029], ["Sr", "1a", 0.495, 0.5101, 0.9995], ["Sr", "1a", 0.5047, 0, 0.5037], ["Sr", "1a", 0.9919, 0.5074, 0.998], ["Ca", "1a", 0.4992, 0.5052, 0.4996], ["Ca", "1a", 0.5, 0.0011, 0.002], ["Co", "1a", 0.2505, 0.253, 0.25], ["Co", "1a", 0.2522, 0.2537, 0.751], ["Co", "1a", 0.2526, 0.7535, 0.7516], ["Co", "1a", 0.7469, 0.7533, 0.7508], ["Co", "1a", 0.7476, 0.2519, 0.751], ["Fe", "1a", 0.2522, 0.7531, 0.2509], ["Fe", "1a", 0.7465, 0.2527, 0.2512], ["Fe", "1a", 0.7479, 0.7534, 0.2511], ["O", "1a", 0.0011, 0.7376, 0.7299], ["O", "1a", 0.0157, 0.2645, 0.2518], ["O", "1a", 0.229, 0.7344, 0.0084], ["O", "1a", 0.2394, 0.9898, 0.7642], ["O", "1a", 0.2398, 0.9974, 0.2336], ["O", "1a", 0.2487, 0.2649, 0.9814], ["O", "1a", 0.2534, 0.243, 0.5201], ["O", "1a", 0.2721, 0.5084, 0.2725], ["O", "1a", 0.2739, 0.5175, 0.7329], ["O", "1a", 0.2746, 0.766, 0.4937], ["O", "1a", 0.4842, 0.2386, 0.2464], ["O", "1a", 0.5, 0.7775, 0.7865], ["O", "1a", 0.5015, 0.7736, 0.2238], ["O", "1a", 0.5149, 0.2388, 0.7561], ["O", "1a", 0.7189, 0.7312, 0.4928], ["O", "1a", 0.7331, 0.5201, 0.7627], ["O", "1a", 0.7363, 0.5018, 0.2342], ["O", "1a", 0.7391, 0.2745, 0.4926], ["O", "1a", 0.7462, 0.2323, 0.0101], ["O", "1a", 0.7613, 0.0044, 0.2716], ["O", "1a", 0.7631, 0.9858, 0.7343], ["O", "1a", 0.7673, 0.7691, 0.0091], ["O", "1a", 0.9822, 0.2631, 0.7495], ["O", "1a", 0.9979, 0.7414, 0.2705]], "relaxed_in": "r²SCAN+U (U = 2.3 eV on Co and 2.5 eV on Fe)", "before_relaxation": {"source": "a calculated one from the Materials Project", "space_group": "P2", "cell": {"a": 7.69, "b": 7.746, "c": 7.756, "beta": 90.02}, "sites": [["Sr", "2e", 0.247, 0, 0.2505], ["Sr", "2e", 0.2473, 0, 0.7496], ["Sr", "2e", 0.247, 0.5004, 0.2506], ["Ca", "2e", 0.2471, 0.5008, 0.7491], ["Co", "1a", 0, 0.2519, 0], ["Co", "1a", 0, 0.7488, 0], ["Co", "1b", 0, 0.2518, 0.5], ["Co", "1b", 0, 0.749, 0.5], ["Co", "1c", 0.5, 0.2513, 0], ["Fe", "1c", 0.5, 0.7486, 0], ["Fe", "1d", 0.5, 0.2513, 0.5], ["Fe", "1d", 0.5, 0.749, 0.5], ["O", "1a", 0, 0.5114, 0], ["O", "1a", 0, 0.9881, 0], ["O", "1b", 0, 0.0011, 0.5], ["O", "1b", 0, 0.4995, 0.5], ["O", "1c", 0.5, 0.0074, 0], ["O", "1c", 0.5, 0.4928, 0], ["O", "1d", 0.5, 0.5025, 0.5], ["O", "1d", 0.5, 0.9979, 0.5], ["O", "2e", 0.0017, 0.2535, 0.7386], ["O", "2e", 0.0026, 0.7464, 0.7507], ["O", "2e", 0.2388, 0.2533, 0.9978], ["O", "2e", 0.239, 0.7474, 0.5017], ["O", "2e", 0.2482, 0.2536, 0.5017], ["O", "2e", 0.2483, 0.747, 0.9978], ["O", "2e", 0.4975, 0.2534, 0.757], ["O", "2e", 0.4981, 0.7471, 0.7477]]}}, "notes_on_the_results": {"notes": ["The crystal's relaxation began in space group P2 with 40 atoms in the primitive cell, and didn't keep that symmetry.", "Through their 12 O, Sr1 and Sr2 each share faces with 4 Sr, 2 Ca, 5 Co and 3 Fe, and corners with 12 Sr. Through their 12 O, Sr3 and Sr6 each share faces with 6 Sr, 5 Co and 3 Fe, and corners with 4 Sr and 8 Ca. Through their 12 O, Sr4 and Sr5 each share faces with 2 Sr, 4 Ca, 5 Co and 3 Fe, and corners with 12 Sr. Through its 12 O, each Ca shares faces with 6 Sr, 5 Co and 3 Fe, and corners with 8 Sr and 4 Ca. Through its 6 O, Co1 shares faces with 6 Sr and 2 Ca, and corners with 2 Co (Co–O–Co 175°) and 4 Fe. Through its 6 O, Co2 shares faces with 6 Sr and 2 Ca, and corners with 6 Co (Co–O–Co 167 to 175°). Through their 6 O, Co3 to Co5 each share faces with 6 Sr and 2 Ca, and corners with 4 Co (Co–O–Co 160 to 175°) and 2 Fe. Through their 6 O, Fe1 and Fe2 each share faces with 6 Sr and 2 Ca, and corners with 4 Co and 2 Fe (Fe–O–Fe 164 to 171°). Through its 6 O, Fe3 shares faces with 6 Sr and 2 Ca, and corners with 2 Co and 4 Fe (Fe–O–Fe 164 to 171°).", "Started from a learned potential's guess instead, DFT ends with 20 of the 40 atoms over 0.15 Å from the places that are given, by up to 0.43 Å for O. That is 59 meV higher for all 40 atoms together, though on another k-mesh.", "The SrO₂ in the mixture lies 9 meV per atom below a measured form, which is in space group I4/mmm (COD 1010114).", "No other structure of this formula was found to lie lower.", "Occupations of the d shells' natural orbitals, out of 1 for each spin, with U = 2.3 eV on Co and 2.5 eV on Fe: Co2, majority 1.00 × 3, 0.96, 0.83 and minority 0.98, 0.39, 0.32, 0.30, 0.19; Co5, majority 1.00 × 3, 0.96, 0.84 and minority 0.99, 0.38, 0.30, 0.29, 0.20; Co3, majority 1.00 × 3, 0.89, 0.81 and minority 0.99, 0.43, 0.30, 0.27, 0.26; Co4, majority 1.00 × 3, 0.89, 0.78 and minority 0.99, 0.43, 0.31, 0.30, 0.25. Other sites are left out.", "The electrons with a U may settle in several states, and this is the lowest that a search found in this cell.", "The crystal comes out as a metal with its U, which suits insulators: a U favours moments, and an order of charges or orbitals that would open a gap can be missed."]}, "run_times": {"relaxation_and_ground_state": ["The learned potential PET-OMat, first guess at the structure, which DFT may not use (40 atoms): 15 s on 4 vCPUs (Intel Xeon).", "r²SCAN+U single point, 91 runs: from 34 s (40 atoms, 16 k-points, spin-polarised, light settings) to 17 min (40 atoms, 48 k-points, spin-polarised, light settings) on 4 vCPUs, summing to 5.9 h.", "r²SCAN+U single point, 83 runs (spin-polarised): from 12 s (40 atoms, 16 k-points, light settings) to 7.8 min (40 atoms, 200 k-points) on 16 vCPUs, summing to 2.5 h.", "r²SCAN+U single point, 19 runs (spin-polarised): from 5 s (40 atoms, 3×3×3 k-mesh) to 12 s (80 atoms, 100 k-points) on one H100 GPU, summing to 2.2 min.", "r²SCAN+U search for the lowest filling of the orbitals, 3 runs (40 atoms, 8 k-points, spin-polarised, light settings): 7.7 to 8.4 min each on 16 vCPUs (AMD EPYC), summing to 24 min.", "r²SCAN+U search for the lowest filling of the orbitals, 2 runs (40 atoms, 8 k-points, spin-polarised, light settings): 3.4 to 4.2 min each on 4 vCPUs.", "r²SCAN+U relaxation, 4 runs (spin-polarised): from 15 s (40 atoms, 36 k-points, 12 steps) to 37 s (80 atoms, 48 k-points, 16 steps) on one H100 GPU, summing to 98 s.", "r²SCAN+U relaxation, 5 runs (spin-polarised): from 5.8 min (40 atoms, 96 k-points, 8 steps) to 21 min (40 atoms, 96 k-points, 9 steps) on 16 vCPUs, summing to 61 min.", "r²SCAN+U single point, 2 runs (40 atoms, 48 k-points, light settings): 2.8 min and 15 min (spin-polarised) on 4 vCPUs.", "r²SCAN+U single point (80 atoms, 100 k-points, spin-polarised): 66 min on 32 vCPUs (AMD EPYC).", "r²SCAN+U single point (80 atoms, 24 k-points, spin-polarised, light settings): 13 min on 16 vCPUs (Intel Xeon).", "r²SCAN+U single point with band energies (40 atoms, 200 k-points, bands at 220 k-points, spin-polarised): 21 s on one H100 GPU.", "r²SCAN+U single point with band energies (40 atoms, 200 k-points, bands at 15 k-points, spin-polarised): 3.5 min on 16 vCPUs (AMD EPYC).", "Together these used 128 vCPU-hours and 4.2 min of an H100."]}}